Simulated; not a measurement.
{"formula": "Nb2MnB2", "space_group": "P4/mbm", "property": "relaxed structure and formation energy", "method": {"name": "r²SCAN", "program": "dft", "known_error": "On magnetic metals in our tests, it missed measured formation enthalpies by 0.08 eV per atom and volumes by 2% on average. Its competing phases and elements may have used any of our builds. Put on one zero, their energies agreed within 0.13 meV per atom in nine of ten, but about one magnetic run in fifty ended in another state."}, "notes": ["A learned potential took the relaxation's first steps, and DFT finished it. No distortion of lower symmetry was looked for, except any that an order of spins or orbitals brings, so the crystal may be unstable against one.", "The hull is built from a list of measured and predicted phases of these elements, in the same method. Most of those were relaxed by a learned potential and then loosely by DFT, which in a few left the potential's cell as it was.", "In our tests the cohesive energies of 22 transition metals missed by 0.4 eV per atom on average, and a compound carries its elements' errors in proportion.", "The states at the Fermi level are averaged over about 0.1 eV.", "The formation energy is relative to bcc Nb, antiferromagnetic δ-Mn (lower in r²SCAN than its usual form) and α-rhombohedral B.", "Our list of phases has no other structure of this formula, so none was compared.", "r²SCAN can give a metal moments that are too large, or that the real one lacks, and can choose the wrong order."], "values": {"formation_energy_eV_per_atom": -0.635, "energy_above_hull_meV_per_atom": 45, "cohesive_energy_eV_per_atom": 6.33, "band_gap_eV": 0.0, "states_at_fermi_level_per_eV_per_atom": 0.6, "unenhanced_sommerfeld_coefficient_mJ_per_K2_per_mol_of_atoms": 1.41, "density_g_per_cm3": 7.57, "volume_Å3_per_atom": 11.51, "magnetic_order": "antiferromagnetic", "kind_of_order_is_decided_in_this_method": true, "net_moment_μB_per_formula_unit": 0.0, "dimensions_of_bonding": 3, "is_polar": false, "nearest_neighbours_Å": {"B–B": 1.83, "Mn–B": 2.4, "Nb–B": 2.41}, "neighbours": {"Nb": "6 B at 2.41 Å, 4 Mn at 2.72 Å and 7 Nb (1 at 3.02, 4 at 3.07 and 2 at 3.29 Å)", "Mn": "4 B at 2.40 Å and 8 Nb at 2.72 Å", "B": "1 B at 1.83 Å, 2 Mn at 2.40 Å and 6 Nb at 2.41 Å"}, "shortest_distances_of_other_pairs_Å": {"Mn–Mn": 3.29}, "lowest_mixture_of_other_formulas": [{"formula": "NbB", "space_group": "Cmcm", "share_of_atoms": 0.8, "formation_energy_eV_per_atom": -0.851, "structure_is_from": "the Materials Project"}, {"formula": "Mn", "share_of_atoms": 0.2}], "energy_above_that_mixture_meV_per_atom": 45}, "structure": {"cell": {"a": 5.917, "c": 3.286}, "sites": [["Nb", "4g", 0.1802, 0.6802, 0], ["Mn", "2b", 0, 0, 0.5], ["B", "4h", 0.3909, 0.8909, 0.5]], "relaxed_in": "r²SCAN", "before_relaxation": {"source": "a calculated one, made by putting other elements into a structure from the Materials Project or the Crystallography Open Database and relaxing it with the learned potential PET-OMat", "space_group": "P4/mbm", "cell": {"a": 5.884, "c": 3.302}, "sites": [["Nb", "4g", 0.1802, 0.6802, 0], ["Mn", "2b", 0, 0, 0.5], ["B", "4h", 0.3884, 0.8884, 0.5]]}}, "notes_on_the_results": {"notes": ["The relaxed crystal is itself among the listed phases, one built by analogy."]}, "run_times": {"relaxation_and_ground_state": ["The learned potential PET-OMat, first guess at the structure, which DFT may not use (10 atoms): 12 s on 4 vCPUs (AMD EPYC).", "r²SCAN single point, 5 runs (spin-polarised): from 8 s (10 atoms, 80 k-points) to 54 s (20 atoms, 192 k-points, light settings) on 4 vCPUs, summing to 1.9 min.", "r²SCAN relaxation (10 atoms, 350 k-points, spin-polarised, 7 steps): 52 s on 4 vCPUs (Intel Xeon Platinum 8175M).", "r²SCAN relaxation (10 atoms, 720 k-points, spin-polarised, 4 steps): 15 s on 16 vCPUs (AMD EPYC).", "r²SCAN single point, 10 runs (light settings): from 7 s (10 atoms, 252 k-points) to 50 s (20 atoms, 150 k-points, spin-polarised) on 4 vCPUs (Intel Xeon), summing to 3.6 min.", "r²SCAN single point, 7 runs (spin-polarised): from 6 s (20 atoms, 126 k-points, light settings) to 29 s (20 atoms, 360 k-points) on 16 vCPUs, summing to 2.1 min.", "r²SCAN single point, 3 runs (spin-polarised, light settings): from 27 s (10 atoms, 256 k-points) to 7.0 min (20 atoms, 150 k-points) on 4 vCPUs (Intel Xeon), summing to 8.2 min.", "r²SCAN relaxation, 2 runs (spin-polarised): 18 s (20 atoms, 192 k-points, 6 steps) and 2.5 min (40 atoms, 5×5×5 k-mesh, 8 steps) on 16 vCPUs.", "r²SCAN single point with band energies (20 atoms, 360 k-points, bands at 198 k-points, spin-polarised): 45 s on 16 vCPUs (Intel Xeon).", "Together these used 2.6 vCPU-hours."]}}